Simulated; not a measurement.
{"formula": "Ba2Ge", "space_group": "Pnma", "property": "phonon spectrum", "method": {"name": "harmonic phonons by finite displacements in r²SCAN", "program": "The DFT code for the forces and phonopy 4.13 for the interpolation, with our own scripts for the force constants and sums", "known_error": "In our tests of r²SCAN on insulators without moments, the highest optical frequency at Γ, without any longitudinal shift, was typically 1.3% from the measured one (91 crystals) and the entropy at 298 K 1.2% (62), with nine in ten within about 6 and 4%, but one soft polar mode was 30% too low."}, "notes": ["The force constants are from frozen waves at 8 distinct wavevectors, on a superlattice that is at least 10 Å across. The softest waves were calculated again with more k-points.", "The sums over the modes are given whether or not the crystal survives to each temperature, and leave out anharmonicity and thermal expansion.", "An instability between the calculated wavevectors could be missed, as could a weak one to a uniform strain.", "The Debye temperature is that of a Debye spectrum with the same mean frequency, and can lie far from the usual one, which rests on the sound waves.", "The dispersion's lines are in the reciprocal axes of the conventional cell, and run from Γ up to the wave that doubles the primitive cell. A point with * is interpolated, which is least sure for the lowest branches, and can make a real mode imaginary. Without the LO–TO splitting, its longitudinal modes may be too low at ζ = 0, and any interpolated point is less sure.", "Wavevectors q are in the reciprocal axes of the conventional cell."], "caution": "Some of these results are doubtful; see the notes after them.", "structure": {"cell": {"a": 8.485, "b": 5.443, "c": 10.143}, "sites": [["Ba", "4c", 0.0173, 0.25, 0.1716], ["Ba", "4c", 0.1466, 0.25, 0.5846], ["Ge", "4c", 0.2491, 0.25, 0.9017]], "relaxed_in": "r²SCAN", "starting_structure": "a measured one from the Crystallography Open Database"}, "values": {"has_imaginary_modes": false, "highest_frequency_cm-1": 145, "optical_frequencies_at_gamma_cm-1": [35, 43, 43, 45, 47, 53, 54, 56, 62, 64, 66, 66, 68, 73, 75, 78, 79, 85, 90, 93, 94, 104, 106, 107, 107, 108, 112, 113, 119, 122, 126, 133, 134], "frequencies_at_zone_boundary_cm-1": {"q = (0, 0, 1/2)": [21, 21, 26, 26, 40, 40, 55, 55, 55, 55, 58, 58, 59, 59, 69, 69, 74, 74, 79, 79, 83, 83, 94, 94, 106, 106, 106, 106, 113, 113, 115, 115, 126, 126, 144, 144], "q = (1/2, 0, 0)": [27, 27, 33, 33, 36, 36, 47, 47, 51, 51, 59, 59, 59, 59, 60, 60, 69, 69, 76, 76, 83, 83, 98, 98, 108, 108, 110, 110, 111, 111, 123, 123, 130, 130, 136, 136], "q = (1/2, 1/2, 0)": [30, 30, 30, 30, 51, 51, 51, 51, 54, 54, 54, 54, 60, 60, 60, 60, 80, 80, 80, 80, 98, 98, 98, 98, 104, 104, 104, 104, 120, 120, 120, 120, 126, 126, 126, 126], "q = (1/2, 0, 1/2)": [30, 30, 32, 32, 37, 37, 45, 45, 53, 53, 58, 58, 64, 64, 69, 69, 74, 74, 74, 74, 77, 77, 87, 87, 109, 109, 110, 110, 110, 110, 118, 118, 132, 132, 141, 141], "q = (0, 1/2, 1/2)": [30, 30, 40, 40, 46, 46, 52, 52, 52, 52, 55, 55, 68, 68, 72, 72, 79, 79, 84, 84, 88, 88, 93, 93, 106, 106, 108, 108, 115, 115, 118, 118, 128, 128, 128, 128], "q = (1/2, 1/2, 1/2)": [31, 31, 31, 31, 47, 47, 47, 47, 55, 55, 55, 55, 64, 64, 64, 64, 77, 77, 77, 77, 95, 95, 95, 95, 105, 105, 105, 105, 119, 119, 119, 119, 128, 128, 128, 128], "q = (0, 1/2, 0)": [32, 32, 41, 41, 42, 42, 45, 45, 54, 54, 57, 57, 66, 66, 74, 74, 81, 81, 85, 85, 87, 87, 97, 97, 107, 107, 111, 111, 112, 112, 123, 123, 124, 124, 125, 125]}, "dispersion_cm-1": {"(ζ, 0, 0)": {"ζ = 0": [0, 0, 0, 35, 43, 43, 45, 47, 53, 54, 56, 62, 64, 66, 66, 68, 73, 75, 78, 79, 85, 90, 93, 94, 104, 106, 107, 107, 108, 112, 113, 119, 122, 126, 133, 134], "ζ = 1/4*": [15, 18, 26, 36, 36, 39, 44, 47, 53, 54, 56, 58, 63, 64, 64, 68, 73, 75, 75, 76, 80, 85, 96, 97, 106, 108, 109, 109, 111, 112, 118, 122, 125, 126, 133, 137], "ζ = 1/2": [27, 27, 33, 33, 36, 36, 47, 47, 51, 51, 59, 59, 59, 59, 60, 60, 69, 69, 76, 76, 83, 83, 98, 98, 108, 108, 110, 110, 111, 111, 123, 123, 130, 130, 136, 136]}, "(0, ζ, 0)": {"ζ = 0": [0, 0, 0, 35, 43, 43, 45, 47, 53, 54, 56, 62, 64, 66, 66, 68, 73, 75, 78, 79, 85, 90, 93, 94, 104, 106, 107, 107, 108, 112, 113, 119, 122, 126, 133, 134], "ζ = 1/4*": [19, 27, 32, 36, 39, 42, 45, 49, 49, 55, 59, 61, 62, 67, 68, 73, 81, 81, 83, 84, 85, 92, 94, 94, 106, 108, 108, 108, 112, 114, 114, 116, 123, 125, 129, 130], "ζ = 1/2": [32, 32, 41, 41, 42, 42, 45, 45, 54, 54, 57, 57, 66, 66, 74, 74, 81, 81, 85, 85, 87, 87, 97, 97, 107, 107, 111, 111, 112, 112, 123, 123, 124, 124, 125, 125]}, "(0, 0, ζ)": {"ζ = 0": [0, 0, 0, 35, 43, 43, 45, 47, 53, 54, 56, 62, 64, 66, 66, 68, 73, 75, 78, 79, 85, 90, 93, 94, 104, 106, 107, 107, 108, 112, 113, 119, 122, 126, 133, 134], "ζ = 1/4*": [11, 13, 23, 30, 37, 43, 49, 52, 53, 56, 58, 59, 63, 64, 67, 71, 72, 76, 78, 79, 82, 84, 93, 97, 105, 105, 107, 107, 110, 112, 113, 118, 126, 127, 131, 144], "ζ = 1/2": [21, 21, 26, 26, 40, 40, 55, 55, 55, 55, 58, 58, 59, 59, 69, 69, 74, 74, 79, 79, 83, 83, 94, 94, 106, 106, 106, 106, 113, 113, 115, 115, 126, 126, 144, 144]}}, "density_of_states": {"bin_width_cm-1": 10, "percent_of_modes": [0, 1, 5, 7, 9, 11, 9, 10, 8, 6, 11, 9, 9, 3, 1]}, "mean_frequency_cm-1": 80, "mean_frequency_by_element_cm-1": {"Ba": 68, "Ge": 102}, "debye_temperature_of_the_mean_frequency_K": 153, "widest_gap_cm-1": 0, "zero_point_energy_meV_per_atom": 14.8, "vibrational_free_energy_meV_per_atom": {"50 K": 13, "100 K": 3, "200 K": -33, "298 K": -81, "600 K": -272, "1000 K": -586}, "vibrational_entropy_J_per_K_mol_atoms": {"50 K": 12.0, "100 K": 25.5, "200 K": 41.7, "298 K": 51.4, "600 K": 68.8, "1000 K": 81.5}, "isochoric_heat_capacity_J_per_K_mol_atoms": {"50 K": 16.3, "100 K": 22.1, "200 K": 24.2, "298 K": 24.6, "600 K": 24.9, "1000 K": 24.9}, "isochoric_specific_heat_at_298_K_J_per_g_K": 0.212, "mean_on_site_force_constant_N_per_m": {"Ba": 44, "Ge": 48}, "rms_displacement_along_one_axis_at_298_K_Å": {"Ba": 0.147, "Ge": 0.139}, "rms_displacement_along_one_axis_at_0_K_Å": {"Ba": 0.047, "Ge": 0.052}, "rms_displacement_by_axis_at_298_K_Å": {"Ba": {"a": 0.148, "b": 0.151, "c": 0.142}, "Ge": {"a": 0.142, "b": 0.139, "c": 0.136}}}, "ground_state": {"method": "r²SCAN", "program": "dft", "energy_above_hull_meV_per_atom": 0, "magnetic_order": "none"}, "notes_on_the_results": {"notes": ["With so small a gap the electrons are smeared by 0.15 eV, as a metal's are, which can put some of them across it.", "The band gap in r²SCAN is too small for Born charges, so the LO–TO splitting is left out near Γ, and the top of each band of modes may be too low. So may the highest frequency, and any gap between the bands may be too wide or not be real.", "The zone's boundary is listed only where a wave doubles the cell. The softest mode there has 82% of its kinetic energy on Ba and 18% on Ge, and moves the atoms mostly along b. Ba moves furthest.", "The spectrum has no gap wider than 6 cm⁻¹.", "The remaining notes are on the crystal's structure and ground state.", "In r²SCAN, a gap as narrow as this crystal's is often half the real one, or less."]}, "run_times": {"this_property": ["r²SCAN single point, 58 runs: from 18 s (12 atoms, 256 k-points) to 5.1 min (24 atoms, 360 k-points) on 16 vCPUs (AMD EPYC), summing to 99 min.", "phonopy, phonon spectrum and thermal properties from given force constants (12 atoms): 2 s on 4 vCPUs (AMD EPYC).", "phonopy, phonon density of states from given force constants (12 atoms): 2 s on 4 vCPUs (AMD EPYC).", "phonopy, phonon dispersion from given force constants (12 atoms): 2 s on 4 vCPUs (AMD EPYC).", "Together these used 27 vCPU-hours."]}}